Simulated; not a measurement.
{"formula": "Mn5FeCo4", "space_group": "P4/mmm", "property": "magnetic moments under pressure", "method": {"name": "r²SCAN, from cells of slightly less and more volume with the shape and atoms relaxed, at 0 K", "program": "dft", "known_error": "In our tests of r²SCAN on three strongly magnetic metals, the net moment's fall with pressure was within 12% of the measured one in two of them, but three times too small in YFe₂, and in 29 crystals whose d ln m/d ln V was 1 or more, another meta-GGA found no magnetic order in half, and typically differed by a factor of two in the rest."}, "notes": ["r²SCAN can give V, Cr or Mn moments that are too large, or that the real metal lacks, and may then make it far too soft. In one test, on ten metals in which a third or more of the atoms were of those elements and had at least 1 μB, three bulk moduli were 24 to 43% below the measured ones, and the rest within 18%.", "The remaining notes are on the crystal's structure and ground state.", "r²SCAN puts the magnetic metals Cr, Fe and Co too low in energy beside many of their compounds, so one that has been made can seem unstable, most of all where that element is among its competing phases.", "r²SCAN can give a metal moments that are too large, or that the real one lacks, and can choose the wrong order.", "r²SCAN's large moments on Mn made several metals' volumes over 5% too large in our tests."], "caution": "The crystal's structure or ground state is in some doubt; see the notes after the results.", "values": {"log_moment_slope_with_log_volume": 0.54, "hydrostatic_bulk_modulus_GPa": 169}, "structure": {"cell": {"a": 2.89, "c": 14.207}, "sites": [["Mn", "1a", 0, 0, 0], ["Mn", "2g", 0, 0, 0.1969], ["Mn", "2g", 0, 0, 0.3939], ["Fe", "1d", 0.5, 0.5, 0.5], ["Co", "2h", 0.5, 0.5, 0.0978], ["Co", "2h", 0.5, 0.5, 0.2995]], "relaxed_in": "r²SCAN", "starting_structure": "a calculated one from the Alexandria database"}, "ground_state": {"method": "r²SCAN", "program": "dft", "energy_above_hull_meV_per_atom": 166, "magnetic_order": "ferrimagnetic", "kind_of_order_is_decided_in_this_method": false}, "notes_on_the_results": {"notes": ["With 2% less and more volume (steps of 0.02 in ln V), and the shape and atoms relaxed, in the same magnetic order, the pressure changes by +3.55 and −3.21 GPa, which is a bulk modulus of 169 GPa. Each 1% of volume changes a by 0.32% and c by 0.36%.", "The integral of the spin density's size, which is 2.54 μB per atom, changes by −1.09% when squeezed and by +1.07% when stretched, so d ln m/d ln V is 0.54. The net moment changes by −0.034 and +0.041 μB per formula unit.", "The remaining notes are on the crystal's structure and ground state.", "The magnetic order is undecided, since the lowest states are too close to rank with confidence."]}, "run_times": {"this_property": ["r²SCAN relaxation in a fixed cell, 7 runs (10 atoms, 864 k-points, spin-polarised): from 21 s (1 step) to 31 s (3 steps) on 16 vCPUs (AMD EPYC), summing to 3.2 min."]}}